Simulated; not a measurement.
{"formula": "Al3BC", "space_group": "P6_3/mmc", "property": "elastic stiffness", "method": {"name": "r²SCAN, from the stresses under strains of about 1% with the atoms relaxed, at 0 K", "program": "dft", "known_error": "In our tests of r²SCAN on semiconductors and insulators without moments, the bulk modulus was typically 6% from the measured one (167 crystals), and the shear modulus 4%, mostly too high (57)."}, "notes": ["The constants are the independent ones, in Voigt's notation, with x along a and y in the plane of a and b.", "The first three moduli are a polycrystal's, as Hill's means of Reuss's and Voigt's bounds, and they give the sound speeds and the Debye temperature. The hydrostatic bulk modulus is a single crystal's, in the limit of zero pressure. The minimum conductivity is Cahill's estimate of what vibrations alone would carry in the same solid fully disordered, at high temperature, and isn't the crystal's.", "An elastically stable crystal can still have unstable vibrations."], "caution": "The crystal's structure or ground state is in some doubt; see the notes after the results.", "values": {"bulk_modulus_GPa": 153, "shear_modulus_GPa": 141, "young_modulus_GPa": 324, "poisson_ratio": 0.15, "elastically_stable": true, "elastic_constants_GPa": {"C11": 347, "C12": 62.2, "C13": 62.0, "C33": 312, "C44": 146}, "density_g_per_cm3": 2.85, "hydrostatic_bulk_modulus_GPa": 153, "bulk_modulus_bounds_GPa": [153, 153], "shear_modulus_bounds_GPa": [141, 141], "universal_anisotropy_index": 0.01, "bulk_over_shear_modulus": 1.08, "young_moduli_along_x_y_z_GPa": [327, 327, 294], "linear_compressibilities_along_x_y_z_per_TPa": [2.08, 2.08, 2.37], "longitudinal_sound_speed_km_per_s": 10.9, "transverse_sound_speed_km_per_s": 7.04, "mean_sound_speed_km_per_s": 7.73, "debye_temperature_K": 1003, "minimum_lattice_thermal_conductivity_W_per_m_K": 2.6}, "structure": {"cell": {"a": 3.486, "c": 11.474}, "sites": [["Al", "2b", 0, 0, 0.25], ["Al", "4f", "1/3", "2/3", 0.0757], ["B", "2a", 0, 0, 0], ["C", "2c", "1/3", "2/3", 0.25]], "relaxed_in": "r²SCAN", "starting_structure": "a calculated one from the Materials Project"}, "ground_state": {"method": "r²SCAN", "program": "dft", "energy_above_hull_meV_per_atom": 8, "magnetic_order": "none"}, "notes_on_the_results": {"notes": ["The remaining notes are on the crystal's structure and ground state.", "The crystal lies 8 meV per atom above another structure of this formula, one from our own calculations in space group Pnma.", "At its size, the gap in r²SCAN is typically 20 to 40% too narrow, by our tests, and can be under half the real one."]}, "run_times": {"this_property": ["r²SCAN relaxation in a fixed cell for the elastic constants, 4 runs (10 atoms, 576 k-points): from 8 s (3 steps) to 17 s (4 steps) on 16 vCPUs (AMD EPYC), summing to 50 s."]}}